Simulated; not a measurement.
{"formula": "LiScMo2O8", "space_group": "P-3m1", "property": "refractive index and optical absorption", "method": {"name": "r²SCAN by independent particles, moved to HSE06's gap, without excitons, local fields, phonons or spin–orbit coupling", "program": "dft", "known_error": "In our tests on 54 crystals with direct gaps over 1.2 eV, it missed the refractive index measured below the gap by 3% on average, while Abbe numbers were about a quarter too high, and absorption near the edge was often only half the measured."}, "notes": ["The onsets share the error of HSE06's gap. In our tests on 35 oxides of early transition metals to which it gave over 4 eV, HSE06's gap was always wider than the measured one, mostly an edge of absorption, by 1.0 eV on average.", "The remaining notes are on the crystal's structure and ground state.", "In a wide-gap oxide of Ti, V, Nb, Ta, Mo or W, the gap in r²SCAN is typically 0 to 15% below the measured edge of absorption, by our tests."], "structure": {"cell": {"a": 5.78, "c": 5.823}, "sites": [["Li", "1a", 0, 0, 0], ["Sc", "1b", 0, 0, 0.5], ["Mo", "2d", "1/3", "2/3", 0.1862], ["O", "2d", "1/3", "2/3", 0.8941], ["O", "6i", 0.1619, 0.8381, 0.2743]], "relaxed_in": "r²SCAN", "starting_structure": "a calculated one from the Open Quantum Materials Database"}, "values": {"refractive_index_at_long_wavelengths": 1.99, "electronic_permittivity": 3.94, "refractive_index_at_589_nm": 2.04, "refractive_index_at_589_nm_by_polarisation": {"across c": 2.02, "along c": 2.06}, "birefringence_at_long_wavelengths": 0.035, "birefringence_at_589_nm": 0.034, "abbe_number": 28, "onset_of_direct_absorption_at_1_per_μm_eV": 5.35, "onset_above_band_gap_eV": 0.14, "onset_of_direct_absorption_at_10_per_μm_eV": 5.44, "direct_absorption_at_589_nm_per_μm": 0, "efficiency_of_an_ideal_solar_cell_0.5_μm_thick_by_direct_absorption_percent": 0.0}, "ground_state": {"method": "r²SCAN", "program": "dft", "energy_above_hull_meV_per_atom": 50, "magnetic_order": "none"}, "notes_on_the_results": {"notes": ["Every transition is moved up by 1.10 eV, which makes the least direct gap 5.22 eV, as in HSE06. That is also its band gap, to within 0.02 eV.", "The transition across r²SCAN's least direct gap, at Γ, is forbidden or nearly so: its Kane energy 2|p|²/m is under 0.01 eV. The first transition at that point whose mean Kane energy is 1 eV or more lies 0.14 eV higher.", "The polarisations' onsets lie close together: their spread, from where one reaches 1 per μm to where all do, is 0.03 eV.", "Up to 12 eV, the mean ε₂, smoothed by 0.1 eV, has peaks of 8.6 at 6.2 eV and 5.1 at 9.8 eV."]}, "run_times": {"this_property": ["HSE06 single point with band energies (12 atoms, 48 k-points, bands at 1 k-point): 12 s on 16 vCPUs (Intel Xeon).", "r²SCAN single point with independent-particle optics (12 atoms, 5×5×5 k-mesh, 97 bands, k·p interpolation between the k-points): 65 s on 4 vCPUs (Intel Xeon).", "r²SCAN single point with independent-particle optics (12 atoms, 5×5×5 k-mesh, 1 k-point for the optics, 37 empty bands): 9 s on 4 vCPUs (AMD EPYC).", "Together these used 8.1 vCPU-minutes."]}}